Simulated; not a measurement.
{"formula": "Y3Si", "space_group": "Pnma", "property": "magnetic moments under pressure", "method": {"name": "r²SCAN, from cells of slightly less and more volume with the shape and atoms relaxed, at 0 K", "program": "dft", "known_error": "In our tests of r²SCAN on three strongly magnetic metals, the net moment's fall with pressure was within 12% of the measured one in two of them, but three times too small in YFe₂, and in 29 crystals whose d ln m/d ln V was 1 or more, another meta-GGA found no magnetic order in half, and typically differed by a factor of two in the rest."}, "notes": ["The remaining notes are on the crystal's structure and ground state.", "r²SCAN can give a metal moments that are too large, or that the real one lacks, and can choose the wrong order."], "caution": "The crystal's structure or ground state is in some doubt; see the notes after the results.", "structure": {"cell": {"a": 7.669, "b": 9.226, "c": 6.348}, "sites": [["Y", "4c", 0.0331, 0.25, 0.1347], ["Y", "8d", 0.1769, 0.0578, 0.6516], ["Si", "4c", 0.376, 0.25, 0.9346]], "relaxed_in": "r²SCAN", "starting_structure": "a calculated one from the Open Quantum Materials Database"}, "values": {"log_moment_slope_with_log_volume": 0.36, "hydrostatic_bulk_modulus_GPa": 57.1}, "ground_state": {"method": "r²SCAN", "program": "dft", "energy_above_hull_meV_per_atom": 24, "magnetic_order": "ferromagnetic", "kind_of_order_is_decided_in_this_method": false}, "notes_on_the_results": {"notes": ["With 2% less and more volume (steps of 0.02 in ln V), and the shape and atoms relaxed, in the same magnetic order, the pressure changes by +1.18 and −1.10 GPa, which is a bulk modulus of 57.1 GPa. Each 1% of volume changes a by 0.21%, b by 0.38% and c by 0.41%.", "The integral of the spin density's size, which is 0.34 μB per atom, changes by −0.72% when squeezed and by +0.74% when stretched, so d ln m/d ln V is 0.36. The net moment changes by +0.001 and 0.000 μB per formula unit.", "The remaining notes are on the crystal's structure and ground state.", "The magnetic order is undecided, since the lowest states are too close to rank with confidence."]}, "run_times": {"this_property": ["r²SCAN relaxation in a fixed cell, 6 runs (16 atoms, 200 k-points, spin-polarised): from 45 s (2 steps) to 81 s (4 steps) on 16 vCPUs (AMD EPYC), summing to 6.2 min."]}}